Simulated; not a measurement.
{"formula": "FeTe2", "space_group": "Pnnm", "property": "relaxed structure and ground state", "method": {"name": "RPBE", "program": "dft", "in_general": "The crystal is relaxed with density functional theory in a plane-wave PAW code, using RPBE, a GGA functional, with spin. DFT starts from a learned potential's guess (PET-MAD or PET-OMat) where that lies near the starting structure, and from the starting structure too where the guess goes far. A few collinear magnetic orders are tried wherever a moment survives, and the relaxation keeps the starting symmetry unless such an order lowers it. All this is at 0 K, for perfectly ordered crystals, without zero-point energy, spin–orbit coupling, a Hubbard U or long-range dispersion forces.", "caveats": ["Spin–orbit coupling, which is left out, may narrow or close this gap. In our tests on 257 tellurides, pooled over methods from PBE and r²SCAN to hybrids and G₀W₀, it took 0.2 eV off the gap in the median, and up to 0.6."]}, "values": {"volume_Å3_per_atom": 21.89, "density_g_per_cm3": 7.87, "formation_energy_eV_per_atom": -0.092, "band_gap_eV": 0.1, "least_direct_gap_eV": 0.66, "magnetic_order": "none"}, "structure": {"cell": {"a": 5.301, "b": 6.307, "c": 3.928}, "sites": [["Fe", "2a", 0, 0, 0], ["Te", "4g", 0.2272, 0.362, 0]], "relaxed_in": "RPBE", "starting_structure": "a calculated one from the Materials Project", "before_relaxation": {"space_group": "Pnnm", "cell": {"a": 5.244, "b": 6.243, "c": 3.874}, "sites": [["Fe", "2a", 0, 0, 0], ["Te", "4g", 0.2243, 0.3628, 0]]}}, "notes_on_the_results": {"notes": ["Relaxed FeTe₂: space group Pnnm, 6 atoms in the primitive cell, 21.89 Å³ per atom, 7.87 g/cm³", "Neighbours: Fe has 6 Te (2 at 2.58 and 4 at 2.59 Å) [FeTe₆ octahedron, angles 81 to 99°]. Te has 3 Fe (1 at 2.58 and 2 at 2.59 Å) and 1 Te at 2.97 Å. The shortest Fe–Fe distance is 3.93 Å.", "Formation energy: −0.092 eV per atom, from ferromagnetic bcc Fe (space group Im-3m) and trigonal Te (space group P3_121).", "Magnetism: no moments. No lower state came from starting with parallel or opposed spins.", "Band gap (RPBE): 0.10 eV, indirect, from a point near k = (0.29, 0, 0) to the zone-boundary point k = (0, 0.5, 0.5). The least direct gap is 0.66 eV, at a point near k = (0.19, 0, 0). Spin–orbit coupling, which is left out, may narrow or close this gap. In our tests on 257 tellurides, pooled over methods from PBE and r²SCAN to hybrids and G₀W₀, it took 0.2 eV off the gap in the median, and up to 0.6. Here k is in the reciprocal axes of the conventional cell."]}, "run_times": {"this_calculation": ["The learned potential PET-OMat, first guess at the structure, which DFT may not use (6 atoms): 9 s on 4 vCPUs (AMD EPYC).", "RPBE single point, 14 runs: from 5 s (6 atoms, 90 k-points, light settings) to 58 s (12 atoms, 120 k-points, spin-polarised, light settings) on 4 vCPUs (Intel Xeon), summing to 3.9 min.", "RPBE relaxation (6 atoms, 144 k-points, 7 steps): 14 s on 4 vCPUs (Intel Xeon).", "RPBE single point with band energies, 2 runs (6 atoms, 180 k-points): 9 s (bands at 55 k-points) and 12 s (bands at 178 k-points) on 4 vCPUs (Intel Xeon).", "Together these used 18 vCPU-minutes."]}}